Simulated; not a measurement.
{"formula": "K4Y3ScTe8", "space_group": "R-3m", "property": "relaxed structure and formation energy", "method": {"name": "r²SCAN+rVV10", "program": "dft"}, "notes": ["A learned potential took the relaxation's first steps, and DFT finished it. No distortion of lower symmetry was looked for, except any that an order of spins or orbitals brings, so the crystal may be unstable against one.", "The values with spin–orbit coupling rest on a further run, with no atom moved. All the others leave it out.", "The hull is built from a list of measured and predicted phases of these elements, in the same method. Most of those were relaxed by a learned potential and then loosely by DFT, which in a few left the potential's cell as it was.", "In our tests the cohesive energies of 22 transition metals missed by 0.4 eV per atom on average, and a compound carries its elements' errors in proportion.", "A label such as K1 counts that element's sites, in the structure's order.", "The formation energy is relative to bcc K, hcp Y (ferromagnetic in r²SCAN+rVV10, unlike the real metal; the moments lower that metal by about 40 meV per Y atom), hcp Sc (ferromagnetic in r²SCAN+rVV10, unlike the real metal; the moments lower that metal by about 40 meV per Sc atom) and trigonal Te.", "Our list of phases has no other structure of this formula, so none was compared.", "The gap in r²SCAN+rVV10 is typically 20 to 30% too narrow, by our tests.", "With spin–orbit coupling a gap in r²SCAN+rVV10 is usually too narrow, so it needn't be nearer the real one than the gap without."], "caution": "Some of these results are doubtful; see the notes after them.", "structure": {"cell": {"a": 8.84, "c": 24.284}, "sites": [["K", "3a", 0, 0, 0], ["K", "9e", 0.5, 0, 0], ["Y", "9d", 0.5, 0, 0.5], ["Sc", "3b", 0, 0, 0.5], ["Te", "6c", 0, 0, 0.2378], ["Te", "18h", 0.1617, 0.8383, 0.5692]], "relaxed_in": "r²SCAN+rVV10", "before_relaxation": {"source": "a calculated one from the Alexandria database", "space_group": "R-3m", "cell": {"a": 8.908, "c": 24.694}, "sites": [["K", "3a", 0, 0, 0], ["K", "9e", 0.5, 0, 0], ["Y", "9d", 0.5, 0, 0.5], ["Sc", "3b", 0, 0, 0.5], ["Te", "6c", 0, 0, 0.2368], ["Te", "18h", 0.1615, 0.8385, 0.5681]]}}, "values": {"formation_energy_eV_per_atom": -1.615, "energy_above_hull_meV_per_atom": 6, "cohesive_energy_eV_per_atom": 4.18, "band_gap_eV": 1.4, "density_g_per_cm3": 4.51, "volume_Å3_per_atom": 34.24, "magnetic_order": "none", "formation_energy_with_spin_orbit_eV_per_atom": -1.607, "band_gap_with_spin_orbit_eV": 1.12, "dimensions_of_bonding": 3, "is_polar": false, "nearest_neighbours_Å": {"Sc–Te": 2.99, "Y–Te": 3.08, "K–Te": 3.45}, "neighbours": {"K1": "6 Te at 3.54 Å [KTe₆ octahedron, angles 80 to 100°]", "K2": "6 Te at 3.45 Å [KTe₆ octahedron, angles 77 to 103°]", "Y": "6 Te (2 at 3.08 and 4 at 3.09 Å) [YTe₆ octahedron, angles 85 to 95°]", "Sc": "6 Te at 2.99 Å [ScTe₆ octahedron]", "Te1": "3 Y at 3.08 Å and 3 K at 3.45 Å", "Te2": "1 Sc at 2.99 Å, 2 Y at 3.09 Å and 3 K (2 at 3.45 and 1 at 3.54 Å)"}, "lowest_mixture_of_other_formulas": [{"formula": "KYTe2", "space_group": "R-3m", "share_of_atoms": 0.75, "formation_energy_eV_per_atom": -1.666, "structure_is_from": "the Materials Project"}, {"formula": "KScTe2", "space_group": "R-3m", "share_of_atoms": 0.25, "formation_energy_eV_per_atom": -1.485, "structure_is_by_analogy": true}], "energy_above_that_mixture_meV_per_atom": 6}, "notes_on_the_results": {"notes": ["Through its 6 Te, Y shares edges with 4 Y and 2 Sc. Through its 6 Te, Sc shares edges with 6 Y. That count leaves out K.", "No moments survive from a start with parallel spins.", "Whether the band gap is direct is left open, since the calculated cell is nearly 4 copies of a smaller one, whose bands it folds together."], "on_the_method": {"known_error": "On compounds with a large volume per atom in our tests, it missed measured formation enthalpies by 0.06 eV per atom and volumes by 1.7% on average. Its competing phases and elements may have used any of our builds. Put on one zero, their energies agreed within 0.13 meV per atom in nine of ten, but about one magnetic run in fifty ended in another state."}}, "run_times": {"relaxation_and_ground_state": ["The learned potential PET-MAD, first guess at the structure, which DFT may not use (16 atoms): 7 s on 4 vCPUs (AMD EPYC).", "r²SCAN+rVV10 single point, 2 runs (16 atoms, 16 k-points): 12 s and 23 s (spin-polarised) on 4 vCPUs (Intel Xeon).", "r²SCAN+rVV10 single point (16 atoms, 108 k-points): 12 s on 16 vCPUs (Intel Xeon).", "r²SCAN+rVV10 relaxation (16 atoms, 16 k-points, 5 steps): 23 s on 4 vCPUs (Intel Xeon).", "r²SCAN+rVV10 single point with band energies (16 atoms, 25 k-points, bands at 28 k-points): 7 s on 16 vCPUs (AMD EPYC).", "r²SCAN+rVV10 single point with band energies (16 atoms, 25 k-points, bands at 3 k-points): 17 s on 4 vCPUs (Intel Xeon).", "r²SCAN+rVV10+SOC single point with band energies, 2 runs (16 atoms, 16 k-points): 12 s (bands at 7 k-points) and 23 s (with a search for the band edges over many further k-points) on 16 vCPUs (Intel Xeon).", "Together these used 20 vCPU-minutes."]}}